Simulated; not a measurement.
{"formula": "SrPdAgSb2", "space_group": "P4/nmm", "property": "relaxed structure and formation energy", "method": {"name": "r²SCAN", "program": "dft", "known_error": "On compounds other than oxides and halides in our tests, it missed measured formation enthalpies by 0.06 eV per atom and volumes by 1.6% on average. Its competing phases and elements may have used any of our builds. Put on one zero, their energies agreed within 0.13 meV per atom in nine of ten, but about one magnetic run in fifty ended in another state."}, "notes": ["A learned potential took the relaxation's first steps, and DFT finished it. No distortion of lower symmetry was looked for, except any that an order of spins or orbitals brings, so the crystal may be unstable against one.", "The values with spin–orbit coupling rest on a further run, with no atom moved. All the others leave it out.", "The hull is built from a list of measured and predicted phases of these elements, in the same method. Most of those were relaxed by a learned potential and then loosely by DFT, which in a few left the potential's cell as it was.", "In our tests the cohesive energies of 22 transition metals missed by 0.4 eV per atom on average, and a compound carries its elements' errors in proportion.", "The states at the Fermi level are averaged over about 0.1 eV.", "A label such as Sb1 counts that element's sites, in the structure's order.", "The formation energy is relative to fcc Sr (ferromagnetic in r²SCAN, unlike the real metal; the moments lower that metal by about 8 meV per Sr atom), fcc Pd (ferromagnetic in r²SCAN, unlike the real metal; the moments lower that metal by about 10 meV per Pd atom), fcc Ag and rhombohedral Sb.", "Our list of phases has no other structure of this formula, so none was compared."], "structure": {"origin_choice": 2, "cell": {"a": 4.687, "c": 11.224}, "sites": [["Sr", "2c", 0.25, 0.25, 0.2526], ["Pd", "2c", 0.25, 0.25, 0.6201], ["Ag", "2a", 0.75, 0.25, 0], ["Sb", "2b", 0.75, 0.25, 0.5], ["Sb", "2c", 0.25, 0.25, 0.8555]], "relaxed_in": "r²SCAN", "before_relaxation": {"source": "a calculated one from the Open Quantum Materials Database", "space_group": "P4/nmm", "origin_choice": 2, "cell": {"a": 4.714, "c": 11.201}, "sites": [["Sr", "2c", 0.25, 0.25, 0.2515], ["Pd", "2c", 0.25, 0.25, 0.6207], ["Ag", "2a", 0.75, 0.25, 0], ["Sb", "2b", 0.75, 0.25, 0.5], ["Sb", "2c", 0.25, 0.25, 0.8568]]}}, "values": {"formation_energy_eV_per_atom": -0.693, "energy_above_hull_meV_per_atom": 6, "cohesive_energy_eV_per_atom": 3.46, "band_gap_eV": 0.0, "states_at_fermi_level_per_eV_per_atom": 0.33, "unenhanced_sommerfeld_coefficient_mJ_per_K2_per_mol_of_atoms": 0.77, "density_g_per_cm3": 7.35, "volume_Å3_per_atom": 24.66, "magnetic_order": "none", "formation_energy_with_spin_orbit_eV_per_atom": -0.691, "band_gap_with_spin_orbit_eV": 0.0, "states_at_fermi_level_with_spin_orbit_per_eV_per_atom": 0.32, "dimensions_of_bonding": 3, "is_polar": false, "nearest_neighbours_Å": {"Pd–Sb": 2.64, "Ag–Sb": 2.85, "Sr–Sb": 3.53}, "neighbours": {"Sr": "8 Sb (4 at 3.53 and 4 at 3.63 Å), 4 Pd at 3.61 Å and 4 Ag at 3.68 Å", "Pd": "5 Sb (1 at 2.64 and 4 at 2.70 Å) and 4 Sr at 3.61 Å", "Ag": "4 Sb at 2.85 Å, 4 Ag at 3.31 Å and 4 Sr at 3.68 Å", "Sb1": "4 Pd at 2.70 Å, 4 Sb at 3.31 Å and 4 Sr at 3.63 Å [distorted cuboctahedron]", "Sb2": "1 Pd at 2.64 Å, 4 Ag at 2.85 Å and 4 Sr at 3.53 Å"}, "lowest_mixture_of_other_formulas": [{"formula": "SrAgSb", "space_group": "P6_3/mmc", "share_of_atoms": 0.6, "formation_energy_eV_per_atom": -0.879, "structure_is_by_analogy": true}, {"formula": "PdSb", "space_group": "P6_3/mmc", "share_of_atoms": 0.4, "formation_energy_eV_per_atom": -0.429, "structure_is_from": "the Materials Project"}], "energy_above_that_mixture_meV_per_atom": 6}, "notes_on_the_results": {"notes": ["No lower state came from starting with parallel or opposed spins."]}, "run_times": {"relaxation_and_ground_state": ["The learned potential PET-MAD, first guess at the structure, which DFT may not use (10 atoms): 13 s on 4 vCPUs (AMD EPYC).", "r²SCAN single point, 9 runs: from 8 s (10 atoms, 128 k-points, light settings) to 31 s (20 atoms, 64 k-points, spin-polarised, light settings) on 4 vCPUs (AMD EPYC), summing to 2.7 min.", "r²SCAN single point, 2 runs (20 atoms, 64 k-points, spin-polarised, light settings): 17 to 26 s each on 16 vCPUs (AMD EPYC).", "r²SCAN relaxation (10 atoms, 192 k-points, 5 steps): 12 s on 16 vCPUs (AMD EPYC).", "r²SCAN single point with band energies (10 atoms, 196 k-points, bands at 101 k-points): 8 s on 16 vCPUs (AMD EPYC).", "r²SCAN single point with density of states (10 atoms, 72 k-points, 576-point k-mesh for the density of states): 22 s on 4 vCPUs (AMD EPYC).", "r²SCAN+SOC single point with density of states (10 atoms, 72 k-points, 576-point k-mesh for the density of states): 26 s on 16 vCPUs (AMD EPYC).", "Together these used 37 vCPU-minutes."]}}